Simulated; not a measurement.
{"formula": "BaMnIrO6", "space_group": "P312", "property": "refractive index and optical absorption", "method": {"name": "r²SCAN+U by independent particles, moved to HSE06's gap, without excitons, local fields, phonons or spin–orbit coupling", "program": "dft", "known_error": "We have no test on magnets, and in our tests on 54 other crystals with direct gaps over 1.2 eV, it missed the refractive index measured below the gap by 3% on average."}, "notes": ["Spin–orbit coupling, which is left out, may change the gap and this spectrum.", "The onsets share the error of HSE06's gap. In our tests on 44 magnetic insulators of 3d metals, HSE06 missed the measured gap, mostly an edge of absorption, by 0.7 eV on average, and was usually too wide.", "The remaining notes are on the crystal's structure and ground state.", "The magnetic orders were compared without spin–orbit coupling, which is strong on Ir, and can change which is lowest.", "r²SCAN+U can choose the wrong magnetic order, or give one to a crystal that really has none."], "caution": "Some of these results are doubtful; see the notes after them.", "structure": {"cell": {"a": 5.111, "c": 5.752}, "sites": [["Ba", "1a", 0, 0, 0], ["Mn", "1d", "1/3", "2/3", 0.5], ["Ir", "1f", "2/3", "1/3", 0.5], ["O", "6l", 0.0043, 0.384, 0.6838]], "relaxed_in": "r²SCAN+U (U = 1.7 eV on Mn)", "starting_structure": "a calculated one from the Alexandria database"}, "values": {"refractive_index_at_long_wavelengths": 2.38, "electronic_permittivity": 5.68, "refractive_index_at_589_nm": 2.6, "refractive_index_at_589_nm_by_polarisation": {"across c": 2.72, "along c": 2.32}, "birefringence_at_long_wavelengths": 0.209, "birefringence_at_589_nm": 0.402, "abbe_number": null, "onset_of_direct_absorption_at_1_per_μm_eV": 2.0, "onset_above_band_gap_eV": 0.29, "onset_of_direct_absorption_at_10_per_μm_eV": 2.62, "direct_absorption_at_589_nm_per_μm": 1.9, "efficiency_of_an_ideal_solar_cell_0.5_μm_thick_by_direct_absorption_percent": 16.4}, "ground_state": {"method": "r²SCAN+U", "program": "dft", "energy_above_hull_meV_per_atom": 0, "magnetic_order": "antiferromagnetic"}, "notes_on_the_results": {"notes": ["Every transition is moved up by 1.17 eV, which makes the least direct gap 1.92 eV, as in HSE06. The band gap in HSE06 is 1.71 eV, and without phonons nothing is absorbed between the two.", "The transition across r²SCAN+U's least direct gap is forbidden or nearly so: its Kane energy 2|p|²/m is under 0.01 eV. No transition at that point up to 3.0 eV higher has a mean Kane energy of 1 eV.", "The polarisations' onsets lie close together: their spread, from where one reaches 1 per μm to where all do, is 0.04 eV.", "Up to 9 eV, the mean ε₂, smoothed, has 6 peaks, of which the lowest in energy and the most prominent are 8.0 at 3.3 eV, 5.3 at 4.0 eV, 4.5 at 5.2 eV and 7.4 at 8.1 eV.", "Light of 589 nm lies above the direct gap, so the index there is the real part of a complex one, which we haven't tested and which can change fast with the wavelength. The mean index rises by 0.4114 from 656 to 486 nm, for an Abbe number of 3.9, which doesn't count, since the crystal absorbs at or near those wavelengths.", "Sunlight (AM1.5G) offers 22.1 mA/cm² above the band gap of 1.71 eV, of which a film 500 nm thick on a mirror, with no reflection at its front, absorbs 12.7 by direct transitions. With only the radiative loss of a perfect absorber with that gap, a film's efficiency would be 16.4%. That is as uncertain as the absorption near the edge.", "The shift exceeds the gap that it corrects, so the strength of the absorption near the edge is uncertain. Where that absorption is strong, the index is uncertain too, even at long wavelengths. In a magnet one shift for all transitions is crude, and those within an ion's own shell, which colour many such crystals, are missing. If p, d or f levels of Ir form a band edge, spin–orbit coupling mixes them, which can brighten a weak or forbidden transition, though not one that parity forbids.", "HSE06 can hold up moments and open a false gap in a compound of a 4d or 5d metal that is really a metal, as many ruthenates and molybdates are.", "The remaining notes are on the crystal's structure and ground state.", "The crystal has moments on Ir, which has no U, and in our tests on such compounds the gap in r²SCAN+U was typically a third of HSE06's."]}, "run_times": {"this_property": ["HSE06 single point with band energies (18 atoms, 32 k-points, bands at 2 k-points, spin-polarised): 52 s on 16 vCPUs (AMD EPYC).", "r²SCAN+U single point with independent-particle optics, 2 runs (18 atoms, 256 k-points, spin-polarised): 33 s (1 k-point for the optics, 54 empty bands) and 11 min (86 empty bands) on 16 vCPUs (AMD EPYC).", "Together these used 3.3 vCPU-hours."]}}